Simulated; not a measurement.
{"formula": "Mn2O(PO4)", "space_group": "C2/c", "property": "effective masses", "method": {"name": "r²SCAN+U without spin–orbit coupling or phonons, as the bare bands' conductivity masses, averaged over each edge's carriers at 300 K", "program": "The DFT code and BoltzTraP2 26.3.1"}, "notes": ["A carrier's mass is the harmonic mean over directions.", "The distance to the next band is the least at one k-point, among the states within 0.1 eV of the edge.", "The masses are averaged over magnetic domains.", "The moments are held in their order, which a real crystal may have lost at 300 K. Another order, even of nearly the same energy, can halve or double a heavy mass.", "Values are capped at 50 mₑ. A heavier mass is only rough, and the interpolation's noise can make it far too light.", "These masses can depend strongly on the U, and with the same U two codes differed by a quarter in one of our tests. Real carriers in such a crystal may hop as small polarons, which are left out.", "The remaining notes are on the crystal's structure and ground state.", "In our tests on oxides, the gap in r²SCAN with a U missed measured ones by 0.5 eV on average, and was about as often too wide as too narrow.", "r²SCAN+U can choose the wrong magnetic order, or give one to a crystal that really has none."], "caution": "Some of these results are doubtful; see the notes after them.", "values": {"electron_mass_mₑ": 4.1, "electron_masses_by_direction_mₑ": {"at 8° from c": 1.5, "at 8° from the normal to the bc plane": 17, "along b": 40}, "electron_density_of_states_mass_mₑ": 6.0, "effective_density_of_conduction_states_at_300_K_per_cm3": 3.7e+20, "distance_to_the_next_conduction_band_of_its_spin_eV": 0.19, "hole_mass_mₑ": 13, "hole_masses_by_direction_mₑ": {"along [10−1]": 5.3, "along b": 36, "at 20° from [101]": "over 50"}, "hole_density_of_states_mass_mₑ": 12, "effective_density_of_valence_states_at_300_K_per_cm3": 1.1e+21, "distance_to_the_next_valence_band_of_its_spin_eV": 0.0}, "structure": {"cell": {"a": 13.101, "b": 6.63, "c": 9.741, "beta": 121.43}, "sites": [["Mn", "8f", 0.0407, 0.2468, 0.481], ["Mn", "8f", 0.1341, 0.1042, 0.8323], ["P", "8f", 0.1816, 0.4157, 0.3109], ["O", "8f", 0.0141, 0.0931, 0.8842], ["O", "8f", 0.0817, 0.4868, 0.1456], ["O", "8f", 0.1348, 0.2277, 0.3541], ["O", "8f", 0.2068, 0.1401, 0.6967], ["O", "8f", 0.2138, 0.4186, 0.9377]], "relaxed_in": "r²SCAN+U (U = 1.7 eV on Mn)", "starting_structure": "a calculated one from the Materials Project"}, "ground_state": {"method": "r²SCAN+U", "program": "dft", "energy_above_hull_meV_per_atom": 5, "magnetic_order": "antiferromagnetic"}, "notes_on_the_results": {"notes": ["Holes: 5.29 mₑ along [10−1], 36.5 along b and 58 at 20° from [101], with a harmonic mean of 12.8. Their density-of-states mass, with all bands and valleys, is 12.1 mₑ. At the edge's own wavevector, the next band of its spin lies 0.12 eV lower. Among the states within 0.1 eV of the edge, that vertical distance falls to zero.", "The gap of these bands, 0.81 eV, is well under HSE06's, 1.87, but HSE06 can overstate the gaps of such compounds, so either may be the nearer.", "The magnetic cell is twice as large as the crystal's primitive cell. That folds the bands, so the next band can be the same one, brought from another wavevector.", "A check of the slopes at some points suggests that the interpolation makes the holes about 12% too heavy."], "on_the_method": {"known_error": "We have no test on magnets or on bands as narrow as its electrons' and holes', whose masses depend strongly on the functional and the U, and whose real carriers often hop as small polarons."}}, "run_times": {"this_property": ["r²SCAN+U single point with band energies, 9 runs (64 atoms, 72 k-points, spin-polarised): from 81 s (bands at 1 k-point) to 6.3 min (bands at 160 k-points) on 16 vCPUs (AMD EPYC), summing to 37 min.", "BoltzTraP2, band interpolation and Boltzmann transport (64 atoms, 16 bands, 324 irreducible k-points): 7 s on 4 vCPUs (AMD EPYC).", "Together these used 9.9 vCPU-hours."]}}